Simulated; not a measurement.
{"formula": "Y6RuI10", "space_group": "P-1", "property": "surface energy and band edges", "of": {"face": "(0 1 1)", "termination": "I, with I at 0.61 Å, I at 0.96 Å, Y at 2.07 Å, Y at 2.31 Å and Y at 2.83 Å beneath it as cut"}, "method": {"name": "r²SCAN+rVV10 on a slab, with HSE06 for the band edges that are marked so", "program": "dft", "known_error": "In our tests on ten faces, ionisation energies were on average 0.4 eV off in HSE06 and 0.8 in r²SCAN, and up to 1.1 and 1.7 too low (MgO), and seven faces' affinities 0.3 and 0.4 eV off on average, and up to 0.9 and 1.2; the surface energy is untested."}, "notes": ["The cut isn't flat, but goes round some atoms.", "The cut breaks 3.4 Y–I (3.23 to 3.37 Å) bonds per nm², for the two new faces together.", "The slab is bare and stoichiometric. A learned potential (PET-OMat) chose its cut and starting positions, from which r²SCAN+rVV10 relaxed it, with its middle held. A reconstruction may have been missed.", "The values leave out spin–orbit coupling."], "caution": "The crystal's structure or ground state is in some doubt; see the notes after the results.", "values": {"surface_energy_J_per_m2": 0.22, "ionisation_energy_eV": 4.12, "electron_affinity_eV": 3.82, "ionisation_energy_hse06_eV": 4.3, "electron_affinity_hse06_eV": 3.61, "gap_at_face_eV": 0.29, "tensile_surface_stress_averaged_over_directions_N_per_m": 0.0, "outer_atoms_move_out_from_slab_middle_A": {"I": 0.03}}, "structure": {"cell": {"a": 7.628, "b": 9.461, "c": 9.669, "alpha": 107.82, "beta": 97.28, "gamma": 104.98}, "sites": [["Y", "2i", 0.0284, 0.7283, 0.9204], ["Y", "2i", 0.1155, 0.0411, 0.7505], ["Y", "2i", 0.3635, 0.1328, 0.1723], ["Ru", "1a", 0, 0, 0], ["I", "2i", 0.0882, 0.3725, 0.8186], ["I", "2i", 0.2043, 0.7303, 0.6443], ["I", "2i", 0.2721, 0.0919, 0.4682], ["I", "2i", 0.3585, 0.4624, 0.2774], ["I", "2i", 0.4475, 0.8102, 0.0917]], "relaxed_in": "r²SCAN+rVV10", "starting_structure": "a calculated one from the Materials Project", "slab": {"atoms": 51, "thickness_A": 16.0, "surface_cell": {"a": 7.63, "b": 15.46, "gamma": 94.5}}}, "ground_state": {"method": "r²SCAN+rVV10", "program": "dft", "energy_above_hull_meV_per_atom": 0, "magnetic_order": "none"}, "notes_on_the_results": {"notes": ["The band edges in HSE06 rest on its gap for the crystal, of 0.68 eV. In our tests on eight semiconductors of Ru or Ir, HSE06's gaps were 0.3 eV wider than measured on average, and r²SCAN's were the nearer in six.", "The remaining notes are on the crystal's structure and ground state.", "In r²SCAN+rVV10, a gap as narrow as this crystal's is often half the real one, or less."]}, "run_times": {"this_property": ["The learned potential PET-OMat, first guess at the structure, which DFT may not use (17 atoms): 8 s on 4 vCPUs (AMD EPYC).", "The learned potential PET-OMat, screening and relaxations of candidate slabs, 3 runs (at most 128 atoms): from 44 s (1 face) to 4.0 min (20 faces) on 16 vCPUs, summing to 6.6 min.", "r²SCAN+rVV10 relaxation in a fixed cell, 6 runs (cell with vacuum): from 53 s (34 atoms, 9 k-points, 6 steps) to 99 s (51 atoms, 9 k-points, 2 steps) on 16 vCPUs, summing to 7.3 min.", "r²SCAN+rVV10 single point, 12 runs: from 11 s (17 atoms, 56 k-points) to 85 s (51 atoms, 8 k-points, cell with vacuum) on 16 vCPUs, summing to 6.8 min.", "r²SCAN+rVV10 single point with band energies, 4 runs: from 12 s (17 atoms, 36 k-points, bands at 1 k-point) to 1.7 min (51 atoms, 8 k-points, bands at 17 k-points, cell with vacuum) on 16 vCPUs (AMD EPYC), summing to 4.3 min.", "HSE06 single point with band energies (17 atoms, 18 k-points, bands at 6 k-points): 56 s on 32 vCPUs (Intel Xeon).", "HSE06 single point (17 atoms, 18 k-points): 2.6 min on 32 vCPUs (AMD EPYC).", "HSE06 single point with band energies (17 atoms, 18 k-points, bands at 7 k-points): 48 s on 32 vCPUs (AMD EPYC).", "HSE06 single point, 3 runs (34 atoms, 6 k-points, cell with vacuum): 2.3 to 8.1 min each on 16 vCPUs, summing to 13 min.", "Together these used 12 vCPU-hours.", "These runs were for 3 cuts of its faces together."]}}